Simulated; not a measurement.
{"material": "amorphous SiO₂/largely crystalline HfO₂ with an oxide layer of 75% Ta and 25% Ce", "family": "dipole layers between amorphous silica and largely crystalline hafnia", "design": {"dopant": "Ce", "codopant": "Ta", "share": 75}, "added_cations_1e14_per_cm2": {"Ce": 1.81, "Ta": 5.44}, "method": "Learned potentials made this structure. NEP89 quenched the two films, and PET-MAD relaxed them, and then, with every mass set to 25 u, melted the middle of the stack at 5000 K, held it at 3200 K for 4.5 ps, cooled it to 1400 K in 9 ps and then to 100 K, and relaxed it. r²SCAN at 500 eV (PAW, Γ point, dipole correction) then relaxed it for up to 12 steps, towards 0.12 eV/Å. Atoms tagged 0 stayed where the potentials put them, and those tagged 2 moved as one body. The undoped stacks' and crystalline oxides' values were calculated beforehand in the DFT code, with the same PAW files. A threshold shift is the vacuum step of a blank, which is the same stack with a layer of HfO₂, less this stack's.", "check_against_measurements": "This method missed its check: for six elements, differences between mean shifts were 0.32 V off, where 0.25 was allowed and predicting no change gives 0.44. That supports a large change's direction, and not its size. The other quantities are unchecked. No measured shift was compared for Ce.", "limits": "There is no silicon channel, gate metal or fixed charge, and the layer was put at the interface by hand. The potentials have no explicit long-range electrostatics. PET-MAD's energies favour large dipoles more than r²SCAN's do, so it probably exaggerates differences between layers. The slab's free faces can set its gap. The melt's height is fixed by an assumed volume for each oxide, which the added thickness mostly repeats.", "note": "This is one small glass. Its step scatters from glass to glass by 0.6 to 1.2 V, depending on the layer, so only the mean of many is a prediction. A state's shares are as the DFT code divides it among the atoms, and another division would give other shares.", "zero_of_the_shifts": "The blank only adds HfO₂ to HfO₂, which should shift nothing, yet its vacuum step lies 0.26 ± 0.05 V from that of the stack with no layer, for an unknown cause. So the zero of these shifts is unsure by about that much, and those from the blank were mostly more negative than the measured ones.", "threshold_shift_of_all_cells_V": {"mean": -0.377, "standard_error": 0.063, "cells": 125, "mean_from_the_stack_with_no_layer": -0.113}, "r2SCAN": {"vacuum_step_hafnia_less_silica_eV": -0.743, "slab_gap_eV": 1.133, "highest_filled_state_shares": {"Si": 0.0, "O": 0.95, "Hf": 0.05, "Ta": 0.0, "Ce": 0.0}, "lowest_empty_state_shares": {"Si": 0.0, "O": 0.03, "Hf": 0.0, "Ta": 0.0, "Ce": 0.96}, "threshold_shift_V": -0.951, "largest_force_left_eV_per_angstrom": 0.095, "dopants": {"Ce": {"effective_coordination_number": 4.35, "oxygen_bond_angstrom": 2.209, "share_of_its_oxygens_on_Si": 0.45, "share_of_its_oxygens_on_Hf": 0.45}, "Ta": {"effective_coordination_number": 4.75, "oxygen_bond_angstrom": 1.915, "share_of_its_oxygens_on_Si": 0.42, "share_of_its_oxygens_on_Hf": 0.29}}, "Si_O_Si_bridges": 41, "oxygens_on_one_Si": 14, "O_O_bonds": 0}, "structure_from_the_learned_potentials": {"cell_angstrom": [10.5, 10.5, 30.0], "elements": "Si O O O O O Si O O O O O Si Si O Si O O O Si O O O Si O Si Si Si O O Si Si O Si Si Si O O O Si Si O Si O O Si O O O O O Si O Si O O O O Si O Si O Si O O O O O O O O O O O O O O O Hf Hf O O O O O Hf Hf Hf Hf O O O O O O O Hf O Hf Hf O Hf O Hf Hf O O O O O Hf O O O O O O Hf O O O Hf O O Hf Hf O Hf O O Hf O Hf Hf O Hf O O O O O O Hf Hf O O O O Ta O O Ta Ta O O Ce Ta O O Ce O O O O O O O Ta O O Ta", "tags": "110111110011111110000100100001110110001000001000001010101010001011100111111222121221212111212211212222212221112112122112121111122212212211122211111111111111111111111111111", "positions_angstrom": [[10.114, 0.821, 11.557], [2.401, 4.832, 14.632], [5.498, 1.942, 7.839], [1.637, 9.148, 13.553], [8.606, 0.774, 12.223], [2.574, 6.688, 10.788], [2.445, 5.584, 9.467], [6.297, 5.363, 20.928], [8.62, 5.064, 6.739], [3.021, 6.167, 8.045], [4.241, 9.459, 10.876], [0.924, 4.99, 9.369], [5.592, 8.534, 10.858], [5.781, 2.591, 15.176], [4.131, 5.481, 12.77], [10.037, 7.02, 15.235], [5.232, 6.966, 11.016], [2.45, 4.68, 5.836], [6.457, 4.384, 8.068], [3.416, 8.642, 6.3], [3.221, 0.674, 7.479], [8.668, 5.9, 9.037], [1.993, 8.897, 7.096], [6.089, 3.212, 7.016], [0.394, 5.83, 16.002], [8.752, 9.887, 7.361], [2.376, 6.126, 6.53], [6.188, 8.374, 7.851], [5.011, 3.895, 6.013], [3.858, 1.464, 9.922], [3.48, 4.249, 13.605], [4.187, 0.552, 11.224], [9.232, 0.253, 6.062], [10.173, 6.1, 9.639], [2.035, 5.837, 15.858], [0.744, 7.982, 7.622], [3.233, 3.182, 7.831], [9.786, 8.64, 7.533], [0.616, 7.433, 9.154], [7.53, 5.58, 7.855], [8.826, 3.444, 6.64], [0.48, 1.343, 7.679], [0.002, 1.269, 6.119], [3.533, 9.895, 5.27], [3.749, 4.789, 10.123], [3.462, 3.5, 6.232], [7.404, 2.807, 6.169], [4.726, 8.61, 7.233], [8.807, 0.345, 8.68], [3.287, 2.171, 5.325], [7.965, 8.779, 17.324], [3.953, 1.818, 8.38], [5.072, 1.747, 16.351], [2.821, 0.724, 5.872], [2.729, 3.366, 12.445], [9.991, 2.781, 5.712], [2.982, 0.772, 12.26], [9.069, 2.975, 8.182], [4.016, 5.957, 11.258], [6.768, 6.92, 7.433], [9.789, 1.638, 8.739], [0.836, 6.633, 6.692], [2.081, 1.942, 12.877], [7.237, 9.408, 7.187], [5.604, 0.972, 11.86], [10.194, 1.815, 10.271], [8.424, 6.997, 15.283], [3.229, 7.18, 5.619], [1.272, 0.677, 5.358], [10.012, 6.387, 11.189], [10.478, 6.98, 13.682], [6.276, 8.654, 9.415], [3.909, 3.72, 19.046], [6.61, 0.069, 19.084], [9.009, 1.942, 21.034], [10.115, 5.355, 24.681], [2.058, 5.36, 24.72], [7.626, 3.612, 22.912], [2.492, 1.917, 19.403], [0.91, 0.105, 24.301], [6.299, 8.778, 20.756], [10.152, 3.604, 22.724], [2.059, 8.854, 24.721], [7.32, 9.534, 14.431], [4.859, 5.366, 24.662], [10.488, 0.093, 20.645], [3.49, 8.859, 23.186], [10.436, 3.602, 20.59], [2.481, 5.347, 19.31], [3.765, 8.898, 20.923], [4.861, 1.866, 24.664], [1.052, 8.82, 20.839], [10.152, 7.106, 22.724], [4.901, 7.111, 22.704], [6.779, 3.696, 15.852], [5.51, 9.392, 16.521], [8.743, 5.362, 23.208], [2.488, 1.788, 17.28], [8.742, 1.862, 23.208], [0.91, 7.107, 24.303], [7.628, 7.114, 22.913], [6.151, 0.114, 24.296], [4.86, 8.864, 24.66], [2.46, 8.78, 19.284], [0.911, 3.606, 24.303], [2.372, 0.106, 22.903], [4.9, 3.61, 22.708], [3.767, 1.846, 21.014], [9.05, 5.257, 21.09], [3.731, 5.366, 21.035], [6.152, 3.613, 24.295], [7.85, 5.306, 17.402], [6.441, 6.895, 18.925], [7.3, 5.364, 24.725], [1.038, 5.342, 20.817], [2.374, 3.61, 22.906], [10.115, 8.863, 24.68], [7.85, 8.881, 19.368], [4.012, 0.278, 18.876], [2.061, 1.856, 24.72], [6.561, 3.702, 18.995], [6.152, 7.114, 24.293], [1.468, 0.13, 19.214], [9.01, 7.101, 19.256], [5.142, 7.074, 20.575], [7.803, 5.419, 19.493], [1.042, 1.905, 20.895], [3.491, 1.859, 23.189], [7.302, 1.866, 24.73], [7.624, 0.116, 22.914], [5.188, 3.621, 20.599], [7.299, 8.865, 24.726], [3.49, 5.361, 23.188], [5.196, 0.079, 20.563], [2.371, 7.109, 22.901], [8.742, 8.865, 23.207], [9.041, 8.872, 21.098], [6.268, 1.857, 20.814], [1.333, 3.591, 19.034], [4.899, 0.112, 22.707], [10.119, 1.856, 24.677], [10.15, 0.103, 22.721], [10.459, 7.109, 20.626], [7.754, 1.719, 19.397], [0.532, 1.633, 12.616], [0.073, 8.387, 15.917], [2.851, 5.308, 17.149], [0.573, 0.299, 15.817], [7.006, 0.204, 12.966], [0.05, 9.828, 11.228], [6.6, 9.064, 11.983], [1.155, 1.964, 16.025], [4.189, 0.093, 16.846], [1.334, 7.102, 19.024], [3.28, 10.412, 15.211], [5.392, 5.379, 17.337], [7.075, 8.268, 15.857], [9.11, 3.624, 18.908], [10.144, 3.153, 16.143], [0.765, 7.944, 12.019], [6.617, 1.632, 14.181], [5.779, 6.816, 15.983], [9.101, 0.088, 19.211], [3.868, 7.001, 19.006], [2.688, 9.245, 17.28], [7.942, 1.85, 17.352], [2.522, 7.316, 15.412], [1.794, 9.093, 15.429], [4.676, 3.48, 14.369], [2.144, 2.168, 14.483], [8.465, 3.546, 16.971]]}, "structure_after_r2SCAN": {"cell_angstrom": [10.5, 10.5, 30.0], "elements": "Si O O O O O Si O O O O O Si Si O Si O O O Si O O O Si O Si Si Si O O Si Si O Si Si Si O O O Si Si O Si O O Si O O O O O Si O Si O O O O Si O Si O Si O O O O O O O O O O O O O O O Hf Hf O O O O O Hf Hf Hf Hf O O O O O O O Hf O Hf Hf O Hf O Hf Hf O O O O O Hf O O O O O O Hf O O O Hf O O Hf Hf O Hf O O Hf O Hf Hf O Hf O O O O O O Hf Hf O O O O Ta O O Ta Ta O O Ce Ta O O Ce O O O O O O O Ta O O Ta", "tags": "110111110011111110000100100001110110001000001000001010101010001011100111111222121221212111212211212222212221112112122112121111122212212211122211111111111111111111111111111", "positions_angstrom": [[10.045, 0.863, 11.636], [2.484, 4.8, 14.891], [5.498, 1.942, 7.839], [1.593, 9.151, 13.793], [8.535, 0.812, 12.303], [2.534, 6.746, 10.84], [2.429, 5.651, 9.504], [6.343, 5.408, 21.233], [8.62, 5.064, 6.739], [3.021, 6.167, 8.045], [4.217, 9.501, 10.9], [0.916, 5.032, 9.424], [5.557, 8.561, 10.887], [5.803, 2.591, 15.301], [4.02, 5.53, 12.876], [10.024, 7.009, 15.426], [5.167, 7.012, 11.139], [2.45, 4.68, 5.836], [6.457, 4.384, 8.068], [3.416, 8.642, 6.3], [3.221, 0.674, 7.479], [8.677, 5.916, 9.043], [1.993, 8.897, 7.096], [6.089, 3.212, 7.016], [0.404, 5.813, 16.168], [8.752, 9.887, 7.361], [2.376, 6.126, 6.53], [6.188, 8.374, 7.851], [5.011, 3.895, 6.013], [3.907, 1.48, 9.936], [3.486, 4.266, 13.755], [4.134, 0.587, 11.282], [9.232, 0.253, 6.062], [10.171, 6.155, 9.678], [2.049, 5.843, 16.074], [0.744, 7.982, 7.622], [3.233, 3.182, 7.831], [9.786, 8.64, 7.533], [0.634, 7.454, 9.154], [7.53, 5.58, 7.855], [8.826, 3.444, 6.64], [0.48, 1.343, 7.679], [0.002, 1.269, 6.119], [3.533, 9.895, 5.27], [3.713, 4.846, 10.192], [3.462, 3.5, 6.232], [7.404, 2.807, 6.169], [4.726, 8.61, 7.233], [8.807, 0.345, 8.68], [3.287, 2.171, 5.325], [7.835, 8.703, 17.58], [3.953, 1.818, 8.38], [5.037, 1.821, 16.497], [2.821, 0.724, 5.872], [2.694, 3.397, 12.616], [9.991, 2.781, 5.712], [2.852, 0.815, 12.232], [9.069, 2.975, 8.182], [3.952, 5.996, 11.351], [6.768, 6.92, 7.433], [9.789, 1.638, 8.739], [0.836, 6.633, 6.692], [2.005, 1.967, 12.967], [7.237, 9.408, 7.187], [5.491, 0.968, 12.062], [10.15, 1.785, 10.289], [8.411, 7.01, 15.512], [3.229, 7.18, 5.619], [1.272, 0.677, 5.358], [10.018, 6.478, 11.224], [10.419, 6.966, 13.857], [6.218, 8.609, 9.425], [3.965, 3.852, 19.268], [6.645, 0.174, 19.378], [9.048, 1.999, 21.318], [10.145, 5.406, 24.959], [2.088, 5.412, 24.998], [7.656, 3.664, 23.19], [2.506, 1.964, 19.651], [0.94, 0.156, 24.579], [6.305, 8.725, 20.812], [10.182, 3.656, 23.002], [2.089, 8.905, 24.998], [7.183, 9.439, 14.522], [4.89, 5.418, 24.94], [10.528, 0.16, 20.934], [3.52, 8.91, 23.464], [10.466, 3.655, 20.873], [2.456, 5.427, 19.583], [3.779, 9.0, 21.212], [4.891, 1.917, 24.942], [1.046, 8.846, 21.111], [10.182, 7.158, 23.002], [4.931, 7.162, 22.982], [6.84, 3.659, 15.992], [5.497, 9.472, 16.712], [8.773, 5.414, 23.486], [2.494, 1.83, 17.499], [8.772, 1.914, 23.486], [0.94, 7.158, 24.581], [7.658, 7.166, 23.191], [6.181, 0.166, 24.574], [4.89, 8.915, 24.938], [2.424, 8.795, 19.568], [0.942, 3.657, 24.581], [2.402, 0.158, 23.18], [4.93, 3.661, 22.986], [3.791, 1.915, 21.253], [9.068, 5.287, 21.339], [3.743, 5.387, 21.304], [6.182, 3.665, 24.573], [7.832, 5.246, 17.635], [6.12, 6.481, 19.043], [7.33, 5.415, 25.003], [1.048, 5.419, 21.093], [2.404, 3.661, 23.184], [10.145, 8.914, 24.958], [7.932, 9.062, 19.585], [4.059, 0.388, 19.103], [2.092, 1.907, 24.998], [6.575, 3.66, 19.319], [6.182, 7.165, 24.571], [1.501, 0.19, 19.502], [8.834, 7.151, 19.566], [5.109, 7.074, 20.849], [7.795, 5.39, 19.739], [1.085, 1.966, 21.173], [3.521, 1.91, 23.466], [7.332, 1.917, 25.008], [7.654, 0.167, 23.192], [5.196, 3.669, 20.891], [7.33, 8.917, 25.004], [3.52, 5.413, 23.466], [5.201, 0.126, 20.821], [2.402, 7.161, 23.179], [8.772, 8.916, 23.485], [9.057, 8.958, 21.355], [6.289, 1.896, 21.146], [1.36, 3.649, 19.318], [4.929, 0.164, 22.985], [10.15, 1.907, 24.955], [10.18, 0.154, 22.999], [10.393, 7.153, 20.883], [7.76, 1.831, 19.717], [0.448, 1.738, 12.665], [0.069, 8.364, 16.122], [2.84, 5.382, 17.406], [0.569, 0.267, 16.102], [6.958, 0.174, 13.081], [0.005, 9.855, 11.399], [6.597, 9.104, 11.976], [1.193, 1.93, 16.195], [4.175, 0.158, 17.082], [1.214, 7.152, 19.257], [3.235, 10.456, 15.455], [5.381, 5.214, 17.532], [6.998, 8.228, 16.052], [9.129, 3.65, 19.159], [10.189, 3.101, 16.362], [0.727, 7.977, 12.222], [6.607, 1.585, 14.339], [5.742, 6.794, 16.191], [9.169, 0.193, 19.456], [3.725, 7.134, 19.382], [2.692, 9.274, 17.536], [7.917, 1.886, 17.64], [2.52, 7.322, 15.611], [1.79, 9.099, 15.677], [4.736, 3.51, 14.454], [2.08, 2.087, 14.58], [8.507, 3.519, 17.177]]}, "run_times": ["melt and quench of 2 cells with the learned potential PET-MAD, 64 runs (171 atoms): 2,213 to 5,624 s each on 4 vCPUs (AMD EPYC, Intel Xeon).", "r²SCAN relaxation, 128 runs (171 atoms): 453 to 12,162 s each on 16 vCPUs (AMD EPYC, Intel Xeon).", "HSE06 single point, 4 runs (171 atoms): 829 to 1,451 s each on 16 vCPUs (Intel Xeon)."]}